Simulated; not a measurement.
{"formula": "CaSn3Cl8", "space_group": "R-3m", "property": "one free layer's structure and bands, and the energy to peel it off the crystal", "method": {"name": "r²SCAN+rVV10, with HSE06 for the gap that is marked so", "program": "dft", "known_error": "In our tests its exfoliation energies lay within the wide scatter of measurements for three crystals and 35% under the one measurement for a fourth, the gaps of 11 monolayers were on average a fifth narrower than tunnelling spectra give on a substrate (which itself narrows them), and the ionisation energies of three dichalcogenides were within 0.15 eV of the usual values on a substrate, so that with the narrow gaps their affinities came out 0.4 to 0.6 eV too large, while wide-gap BN's ionisation energy was 1.5 eV too small. Those tests were all without HSE06."}, "notes": ["Energies are for each Å² that the layer has in the crystal.", "The layer's other figures leave out spin–orbit coupling.", "The shortest contact between the crystal's layers is Cl–Cl.", "The layer was relaxed with about 14 Å of vacuum between its images, keeping its symmetry, and wasn't tested for distortions or unstable vibrations. Its cell is converged to about 0.3% by its stress, with any steps made between relaxations in fixed cells.", "The space group and the ground state are the bulk crystal's, as are the sizes of the errors in the later notes, though their warnings about the method hold for the layer too.", "The remaining notes are on the crystal's structure and ground state.", "The gap of a halide in r²SCAN+rVV10 is typically 25 to 35% too narrow, by our tests."], "caution": "Some of these results are doubtful; see the notes after them.", "values": {"exfoliation_energy_meV_per_Å2": 11.3, "exfoliation_energy_meV_per_atom": 60, "layer_band_gap_eV": 3.02, "layer_gap_is_direct": false, "layer_least_direct_gap_eV": 3.45, "layer_valence_top_at": "K", "layer_conduction_bottom_at": "Γ", "layer_band_gap_hse06_eV": 3.59, "layer_band_gap_with_spin_orbit_eV": 2.97, "layer_ionisation_energy_eV": 6.9, "layer_electron_affinity_eV": 3.89, "layer_magnetic_order": "none", "layer_thickness_between_outermost_nuclei_Å": 3.04, "layer_strain_when_freed_percent": -2.0, "layer_spacing_in_the_crystal_Å": 5.43, "shortest_contact_between_layers_Å": 3.54}, "structure": {"free_layer": {"layer_group_in_its_standard_setting": "p-3m1", "cell": {"a": 8.37, "b": 8.37, "gamma": 120.0}, "columns": ["element", "x", "y", "height_Å"], "atoms": [["Ca", 0.0, 0.0, 0.0], ["Sn", 0.0, 0.5, 0.0], ["Sn", 0.5, 0.0, 0.0], ["Sn", 0.5, 0.5, 0.0], ["Cl", 0.6667, 0.3333, -1.522], ["Cl", 0.1607, 0.3214, -1.452], ["Cl", 0.1607, 0.8393, -1.452], ["Cl", 0.6786, 0.8393, -1.452], ["Cl", 0.3214, 0.1607, 1.452], ["Cl", 0.8393, 0.1607, 1.452], ["Cl", 0.8393, 0.6786, 1.452], ["Cl", 0.3333, 0.6667, 1.522]], "relaxed_in": "r²SCAN+rVV10"}, "bulk_crystal": {"cell": {"a": 8.541, "c": 16.28}, "sites": [["Ca", "3a", 0, 0, 0], ["Sn", "9e", 0.5, 0, 0], ["Cl", "6c", 0, 0, 0.2461], ["Cl", "18h", 0.1612, 0.8388, 0.0851]], "relaxed_in": "r²SCAN+rVV10", "starting_structure": "a calculated one from the Alexandria database"}}, "ground_state": {"method": "r²SCAN+rVV10", "program": "dft", "energy_above_hull_meV_per_atom": 73, "magnetic_order": "none"}, "notes_on_the_results": {"notes": ["Where the edges lie is less sure than the gap, since other valleys may come close.", "In HSE06, by the DFT code, at the same positions and without spin–orbit coupling, the layer's gap is 3.59 eV, indirect by 0.44 eV. The crystal's gap in HSE06 is 3.38 eV.", "In the DFT code's r²SCAN+rVV10, the layer's gap is 2.97 eV with spin–orbit coupling and 3.02 eV without."]}, "run_times": {"this_property": ["r²SCAN+rVV10 single point, 11 runs (12 atoms): from 6 s (9 k-points, cell with vacuum) to 23 s (45 k-points) on 4 vCPUs, summing to 2.9 min.", "r²SCAN+rVV10 relaxation in a fixed cell, 3 runs (12 atoms, 9 k-points, cell with vacuum): from 24 s (5 steps) to 27 s (4 steps) on 4 vCPUs (Intel Xeon), summing to 77 s.", "r²SCAN+rVV10 single point with band energies, 4 runs (12 atoms, 9 k-points, cell with vacuum): from 8 s (bands at 44 k-points) to 40 s (bands at 62 k-points) on 16 vCPUs, summing to 94 s.", "HSE06 single point with band energies (12 atoms, 9 k-points, bands at 3 k-points, cell with vacuum): 23 s on 32 vCPUs (Intel Xeon).", "HSE06 single point (12 atoms, 32 k-points): 23 s on 16 vCPUs (Intel Xeon).", "r²SCAN+rVV10+SOC single point with band energies (12 atoms, 9 k-points, bands at 10 k-points, cell with vacuum): 9 s on 16 vCPUs (AMD EPYC).", "Together these used 62 vCPU-minutes."]}}